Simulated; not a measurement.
{"formula": "NaLi2NpS4", "space_group": "I-4m2", "property": "magnetic ordering temperature, exchange couplings and magnons", "method": {"name": "r²SCAN linear response, with a classical Monte Carlo", "program": "The DFT code and UppASD 6.0.2", "known_error": "Our tests had too few crystals with such spins to give its error."}, "notes": ["These values belong to the calculated collinear order, which may well not be the real one, and another order would have others.", "The spins are turned slightly, with all the electrons free to relax, and the energy is mapped on E = −Σ J e·e over pairs of unit vectors, so a positive J favours parallel spins.", "The response is on a k-mesh of 100 points, with 172 empty bands and a smearing of 0.05 eV.", "The Curie–Weiss temperature is much rougher than an ordering temperature, and can have the wrong sign where couplings compete.", "With the same couplings, quantum spins S would have mean-field and Curie–Weiss temperatures (S + 1)/S times as large as these classical ones.", "An element's sites are numbered as they come in the structure.", "The remaining notes are on the crystal's structure and ground state.", "A partly filled 5f shell has several states in r²SCAN, and a calculation can end in one that is up to 0.1 eV per atom above the lowest, with another gap and another ranking of the magnetic orders.", "The ground state's moments on neptunium are the spins alone, without the orbital moments that spin–orbit coupling brings. The real moments on neptunium, and their order, may be quite different, or they may vanish.", "r²SCAN puts the filled 5f levels of neptunium too high and the empty ones too low, so the real gap may be much wider than r²SCAN's.", "With spin–orbit coupling a gap in r²SCAN is usually too narrow, so it needn't be nearer the real one than the gap without.", "r²SCAN can choose the wrong magnetic order, or give one to a crystal that really has none."], "caution": "Some of these results are doubtful; see the notes after them.", "values": {"neel_temperature_K": null}, "structure": {"cell": {"a": 5.427, "c": 10.816}, "sites": [["Na", "2a", 0, 0, 0], ["Li", "2b", 0, 0, 0.5], ["Li", "2c", 0, 0.5, 0.25], ["Np", "2d", 0, 0.5, 0.75], ["S", "4e", 0, 0, 0.2591], ["S", "4f", 0, 0.5, 0.5207]], "relaxed_in": "r²SCAN", "starting_structure": "a calculated one from the Alexandria database"}, "ground_state": {"method": "r²SCAN", "program": "dft", "energy_above_hull_meV_per_atom": 91, "magnetic_order": "antiferromagnetic", "kind_of_order_is_decided_in_this_method": false}, "notes_on_the_results": {"notes": ["Because of the f moments of Np, none of the figures below is given as a value.", "In this calculation it is an insulator. Its spins are Np 2.01 μB, with what they induce around them. The moment on S2 (0.16 μB) counts as induced, and not as a spin. Spin–orbit coupling is left out, and the functional describes the f moments of Np badly, so what follows may be far from the truth.", "The chief couplings in meV, each with the first atom's number of such neighbours and how their spins lie: Np–Np −0.42 (2 at 5.43 Å, parallel), −0.20 (2 at 5.43 Å, opposed), +0.23 (4 at 6.63 Å, opposed), −0.09 (4 at 6.63 Å, parallel), −0.04 (4 at 7.67 Å, opposed), 0.00 to +0.03 (16 at 10.14 Å, half opposed), −0.16 (2 at 10.82 Å, opposed), −0.07 (2 at 10.85 Å, parallel), +0.02 (2 at 10.85 Å, parallel).", "All of one atom's couplings add up to: Np −1.43 meV. In such a sum each counts as positive where it favours this order. The model fades them out between 7 and 14 Å, and each sum is of the faded ones, though the chief couplings are given whole. Pairs that the crystal's symmetry relates have different couplings in this order, which no Heisenberg model on a rigid lattice would give. One cause may be that the order strains the cell, so that the pairs' lengths differ from those listed by up to 0.04 Å. The couplings are therefore averaged, and then add up to: Np +0.23 meV. In the model, parallel spins lie 0.59 meV per spin above this order, with the structure held.", "Cooled in UppASD, the model ends in a spiral or canted state, 0.44 meV per spin below this order. That gain is 79.1% of the cooled state's energy. In that state the Np–Np pairs at 5.43 Å that are parallel in this order have a mean cosine of −1.00, and the Np–Np pairs at 6.63 Å that are opposed in this order have a mean cosine of 0.00. That is for the averaged couplings. With those that were calculated, a small turn lowers this order's energy markedly, so a canted state or another order may lie lower.", "In a classical Monte Carlo (UppASD) the cooled state orders at 2.4 K, against 4.3 K in mean field. That state isn't the collinear order that was calculated. Couplings from small turns may not hold so far from the calculated order, so they suggest only that turning some spins would lower it. The Curie–Weiss temperature is −3.6 K for these classical spins.", "In our tests this response put near neighbours' couplings up to about 4 meV too far in favour of the order that it started from. With couplings as weak as these, that can decide whether the order is stable, and raise its temperature and its magnons' energies and speeds.", "The remaining notes are on the crystal's structure and ground state.", "The magnetic order is undecided, since the states that were compared may fill their orbitals differently.", "In its magnetic order, a distortion strains the crystal by up to 0.4%, which is averaged out in the structure that is given."]}, "run_times": {"this_property": ["r²SCAN single point (16 atoms, 60 k-points, spin-polarised, light settings): 34 s on 16 vCPUs (Intel Xeon).", "r²SCAN single point with exchange couplings (16 atoms, 100 k-points, spin-polarised): 7.3 min on 32 vCPUs (Intel Xeon).", "UppASD, classical Heisenberg Monte Carlo temperature scan with the model's ground state (2 spins and 70 couplings per cell, supercells of some thousands of spins): 27 s on 16 vCPUs (AMD EPYC).", "Together these used 4.2 vCPU-hours."]}}